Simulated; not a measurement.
{"formula": "Sr6Pt11Sn12", "space_group": "Ibam", "property": "relaxed structure and formation energy", "method": {"name": "r²SCAN", "program": "our DFT code", "known_error": "On alloys and other crystals with few anions or none in our tests, it missed measured formation enthalpies by 0.05 eV per atom and volumes by 1.5% on average. Its competing phases and elements may have used any of our builds. Put on one zero, their energies agreed within 0.13 meV per atom in nine of ten, but about one magnetic run in fifty ended in another state."}, "notes": ["A learned potential took the relaxation's first steps, and DFT finished it. No distortion of lower symmetry was looked for, except any that an order of spins or orbitals brings, so the crystal may be unstable against one.", "The values with spin–orbit coupling rest on a further run, with no atom moved. All the others leave it out. In our tests on six compounds, our DFT code and VASP differed by 0.01 eV per atom on average in the coupling's effect on the formation energy.", "The hull is built from a list of measured and predicted phases of these elements, in the same method. Most of those were relaxed by a learned potential and then loosely by DFT, which in a few left the potential's cell as it was.", "In our tests the cohesive energies of 22 transition metals missed by 0.4 eV per atom on average, and a compound carries its elements' errors in proportion.", "The states at the Fermi level are averaged over about 0.1 eV.", "A label such as Sr1 counts that element's sites, in the structure's order.", "The formation energy is relative to fcc Sr (ferromagnetic in r²SCAN, unlike the real metal; the moments lower that metal by about 8 meV per Sr atom), fcc Pt and grey Sn.", "Our list of phases has no other structure of this formula, so none was compared.", "r²SCAN puts grey tin, the reference for Sn, about 0.1 eV per atom too far below white tin, the metal (against the real difference in Mehl et al., arXiv:2010.07168). So a metal's formation energy can be about 0.1 eV too high for each Sn atom, as our fit to measured intermetallics also finds, with a wide scatter. That changes its energy above the hull only where elemental Sn is a competing phase."], "structure": {"cell": {"a": 6.658, "b": 20.738, "c": 19.756}, "sites": [["Sr", "8j", 0.2307, 0.3789, 0], ["Sr", "16k", 0.2345, 0.1224, 0.1642], ["Pt", "4a", 0, 0, 0.25], ["Pt", "8h", 0, 0, 0.1042], ["Pt", "8i", 0, 0.5, 0.0737], ["Pt", "8j", 0.2361, 0.1832, 0], ["Pt", "16k", 0.2425, 0.3157, 0.1667], ["Sn", "8g", 0, 0.2489, 0.25], ["Sn", "8j", 0.2039, 0.0535, 0], ["Sn", "16k", 0.0131, 0.2504, 0.4171], ["Sn", "16k", 0.2097, 0.4449, 0.1748]], "relaxed_in": "r²SCAN", "before_relaxation": {"source": "a calculated one from the Materials Project", "space_group": "Ibam", "cell": {"a": 6.675, "b": 20.996, "c": 20.066}, "sites": [["Sr", "8j", 0.2329, 0.3783, 0], ["Sr", "16k", 0.2372, 0.1231, 0.165], ["Pt", "4a", 0, 0, 0.25], ["Pt", "8h", 0, 0, 0.1011], ["Pt", "8i", 0, 0.5, 0.0768], ["Pt", "8j", 0.2369, 0.1838, 0], ["Pt", "16k", 0.2426, 0.316, 0.1669], ["Sn", "8g", 0, 0.249, 0.25], ["Sn", "8j", 0.2135, 0.0554, 0], ["Sn", "16k", 0.0114, 0.2503, 0.4172], ["Sn", "16k", 0.2152, 0.4439, 0.1745]]}}, "values": {"formation_energy_eV_per_atom": -0.857, "energy_above_hull_meV_per_atom": 0, "cohesive_energy_eV_per_atom": 4.73, "band_gap_eV": 0.0, "states_at_fermi_level_per_eV_per_atom": 0.41, "unenhanced_sommerfeld_coefficient_mJ_per_K2_per_mol_of_atoms": 0.97, "density_g_per_cm3": 9.97, "volume_Å3_per_atom": 23.51, "magnetic_order": "none", "formation_energy_with_spin_orbit_eV_per_atom": -0.83, "band_gap_with_spin_orbit_eV": 0.0, "states_at_fermi_level_with_spin_orbit_per_eV_per_atom": 0.41, "dimensions_of_bonding": 3, "is_polar": false, "nearest_neighbours_Å": {"Pt–Sn": 2.64, "Sr–Pt": 3.21}, "neighbours": {"Sr1": "8 Pt at 3.28 to 3.71 Å and 9 Sn at 3.45 to 3.78 Å", "Sr2": "7 Pt at 3.21 to 3.62 Å and 9 Sn at 3.46 to 3.77 Å", "Pt1": "4 Sn at 2.69 Å, 2 Pt at 2.88 Å and 4 Sr at 3.43 Å", "Pt2": "4 Sn (2 at 2.64 and 2 at 2.70 Å), 1 Pt at 2.88 Å and 4 Sr (2 at 3.21 and 2 at 3.71 Å) [2 more Pt at 3.38 Å]", "Pt3": "4 Sn at 2.69 Å, 1 Pt at 2.91 Å and 4 Sr (2 at 3.28 and 2 at 3.57 Å) [2 more Pt at 3.38 Å]", "Pt4 and Pt5": "5 Sn at 2.69 to 2.73 Å and 4 Sr at 3.48 to 3.62 Å", "Sn1 and Sn3": "4 Pt at 2.69 to 2.73 Å, 4 Sn at 3.27 to 3.33 Å and 4 Sr at 3.49 to 3.62 Å [distorted cuboctahedron]", "Sn2": "5 Pt (2 at 2.69 and 3 at 2.70 Å), 5 Sr at 3.45 to 3.78 Å and 1 Sn at 3.51 Å", "Sn4": "4 Pt (1 at 2.64 and 3 at 2.69 Å), 5 Sr at 3.46 to 3.77 Å and 2 Sn at 3.61 and 3.75 Å"}, "lowest_mixture_of_other_formulas": [{"formula": "SrPt2Sn2", "space_group": "P2_1/m", "share_of_atoms": 0.862, "formation_energy_eV_per_atom": -0.862, "structure_is_from": "OQMD"}, {"formula": "SrPtSn2", "space_group": "Cmcm", "share_of_atoms": 0.138, "formation_energy_eV_per_atom": -0.806, "structure_is_by_analogy": true}], "energy_above_that_mixture_meV_per_atom": -3}, "notes_on_the_results": {"notes": ["The relaxed crystal is itself among the listed phases, one from the Materials Project, and the Materials Project or the COD lists a sample in its space group.", "No lower state came from starting with parallel or opposed spins."]}, "run_times": {"relaxation_and_ground_state": ["The learned potential PET-MAD, first guess at the structure, which DFT may not use (58 atoms): 11 s on 4 vCPUs (AMD EPYC).", "Our DFT code, r²SCAN single point, 15 runs: from 21 s (58 atoms, 24 k-points, light settings) to 3.4 min (116 atoms, 12 k-points, spin-polarised, light settings) on 16 vCPUs (Intel Xeon), summing to 18 min.", "Our DFT code, r²SCAN relaxation (58 atoms, 40 k-points, 5 steps): 56 s on 16 vCPUs (Intel Xeon).", "Our DFT code, r²SCAN single point with band energies (58 atoms, 40 k-points, bands at 48 k-points): 2.8 min on 16 vCPUs (Intel Xeon).", "Our DFT code, r²SCAN single point with density of states (58 atoms, 20 k-points, 160-point k-mesh for the density of states): 1.8 min on 16 vCPUs (Intel Xeon).", "Our DFT code, r²SCAN+SOC single point with density of states (58 atoms, 20 k-points, 160-point k-mesh for the density of states): 6.6 min on 16 vCPUs (Intel Xeon).", "Together these used 8.1 vCPU-hours."]}}